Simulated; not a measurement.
{"formula": "Ca2Ir2GeSi", "space_group": "P4mm", "property": "relaxed structure and formation energy", "method": {"name": "r²SCAN", "program": "our DFT code", "known_error": "On alloys and other crystals with few anions or none in our tests, it missed measured formation enthalpies by 0.05 eV per atom and volumes by 1.5% on average. Its competing phases and elements may have used any of our builds. Put on one zero, their energies agreed within 0.13 meV per atom in nine of ten, but about one magnetic run in fifty ended in another state."}, "notes": ["A learned potential took the relaxation's first steps, and DFT finished it. No distortion of lower symmetry was looked for, except any that an order of spins or orbitals brings, so the crystal may be unstable against one.", "The values with spin–orbit coupling rest on a further run, with no atom moved. All the others leave it out. In our tests on six compounds, our DFT code and VASP differed by 0.01 eV per atom on average in the coupling's effect on the formation energy.", "The hull is built from a list of measured and predicted phases of these elements, in the same method. Most of those were relaxed by a learned potential and then loosely by DFT, which in a few left the potential's cell as it was.", "In our tests the cohesive energies of 22 transition metals missed by 0.4 eV per atom on average, and a compound carries its elements' errors in proportion.", "The states at the Fermi level are averaged over about 0.1 eV.", "A label such as Ca1 counts that element's sites, in the structure's order.", "The formation energy is relative to fcc Ca, fcc Ir, diamond Ge and diamond Si.", "Our list of phases has no other structure of this formula, so none was compared."], "structure": {"cell": {"a": 4.145, "c": 6.976}, "sites": [["Ca", "1a", 0, 0, 0], ["Ca", "1b", 0.5, 0.5, 0.3466], ["Ir", "2c", 0.5, 0, 0.6781], ["Ge", "1a", 0, 0, 0.4716], ["Si", "1b", 0.5, 0.5, 0.8555]], "relaxed_in": "r²SCAN", "before_relaxation": {"source": "a calculated one from the Open Quantum Materials Database", "space_group": "P4mm", "cell": {"a": 4.167, "c": 6.994}, "sites": [["Ca", "1a", 0, 0, 0], ["Ca", "1b", 0.5, 0.5, 0.3421], ["Ir", "2c", 0.5, 0, 0.6766], ["Ge", "1a", 0, 0, 0.4678], ["Si", "1b", 0.5, 0.5, 0.8565]]}}, "values": {"formation_energy_eV_per_atom": -0.806, "energy_above_hull_meV_per_atom": 68, "cohesive_energy_eV_per_atom": 5.3, "band_gap_eV": 0.0, "states_at_fermi_level_per_eV_per_atom": 0.49, "unenhanced_sommerfeld_coefficient_mJ_per_K2_per_mol_of_atoms": 1.16, "density_g_per_cm3": 7.83, "volume_Å3_per_atom": 19.97, "magnetic_order": "none", "formation_energy_with_spin_orbit_eV_per_atom": -0.787, "band_gap_with_spin_orbit_eV": 0.0, "states_at_fermi_level_with_spin_orbit_per_eV_per_atom": 0.52, "dimensions_of_bonding": 3, "is_polar": true, "nearest_neighbours_Å": {"Ir–Si": 2.41, "Ir–Ge": 2.52, "Ca–Ge": 3.06, "Ca–Ir": 3.06}, "neighbours": {"Ca1": "4 Ir at 3.06 Å, 4 Si at 3.10 Å, 1 Ge at 3.29 Å and 4 Ca at 3.80 Å [1 more Ge at 3.69 Å]", "Ca2": "4 Ge at 3.06 Å, 4 Ir at 3.11 Å, 2 Si at 3.43 and 3.55 Å and 4 Ca at 3.80 Å", "Ir": "2 Si at 2.41 Å, 2 Ge at 2.52 Å, 4 Ir at 2.93 Å and 4 Ca (2 at 3.06 and 2 at 3.11 Å)", "Ge": "4 Ir at 2.52 Å and 5 Ca (4 at 3.06 and 1 at 3.29 Å) [1 more Ca at 3.69 Å]", "Si": "4 Ir at 2.41 Å and 5 Ca (4 at 3.10 and 1 at 3.43 Å) [1 more Ca at 3.55 Å]"}, "shortest_distances_of_other_pairs_Å": {"Ge–Si": 3.97}, "lowest_mixture_of_other_formulas": [{"formula": "Ca3Ir2Ge2", "space_group": "Pbcm", "share_of_atoms": 0.583, "formation_energy_eV_per_atom": -0.767, "structure_is_from": "Alexandria"}, {"formula": "CaIr2Si2", "space_group": "I4/mmm", "share_of_atoms": 0.417, "formation_energy_eV_per_atom": -1.022, "structure_is_by_analogy": true}], "energy_above_that_mixture_meV_per_atom": 68}, "notes_on_the_results": {"notes": ["No lower state came from starting with parallel or opposed spins."]}, "run_times": {"relaxation_and_ground_state": ["The learned potential PET-MAD, first guess at the structure, which DFT may not use (6 atoms): 17 s on 4 vCPUs (AMD EPYC).", "Our DFT code, r²SCAN single point, 11 runs: from 9 s (6 atoms, 72 k-points, spin-polarised) to 34 s (12 atoms, 147 k-points, spin-polarised, light settings) on 4 vCPUs (AMD EPYC), summing to 3.1 min.", "Our DFT code, r²SCAN single point (12 atoms, 144 k-points, spin-polarised, light settings): 14 s on 16 vCPUs (AMD EPYC).", "Our DFT code, r²SCAN relaxation (6 atoms, 300 k-points, 6 steps): 18 s on 4 vCPUs (AMD EPYC).", "Our DFT code, r²SCAN single point with band energies (6 atoms, 384 k-points, bands at 186 k-points): 21 s on 4 vCPUs (AMD EPYC).", "Our DFT code, r²SCAN single point with density of states (6 atoms, 245 k-points, 1,960-point k-mesh for the density of states): 17 s on 4 vCPUs (AMD EPYC).", "Our DFT code, r²SCAN+SOC single point with density of states (6 atoms, 245 k-points, 1,960-point k-mesh for the density of states): 25 s on 16 vCPUs (AMD EPYC).", "Together these used 28 vCPU-minutes."]}}